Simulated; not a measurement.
{"formula": "Ta2Ru6C", "space_group": "Fm-3m", "property": "band gap", "method": {"name": "HSE06, without phonons or spin–orbit coupling", "program": "dft", "known_error": "In our tests HSE06 closed several narrow gaps, of up to 0.3 eV, and an optical one of 0.75 eV. A zero can also be false where the real crystal has a lower symmetry."}, "values": {"band_gap_eV": 0.0, "band_gap_with_spin_orbit_eV": null}, "structure": {"cell": {"a": 7.871}, "sites": [["Ta", "8c", 0.25, 0.25, 0.25], ["Ru", "24e", 0.2555, 0, 0], ["C", "4a", 0, 0, 0]], "relaxed_in": "r²SCAN", "starting_structure": "a guess, made by putting other elements into another crystal's structure, and relaxing or resizing it with learned potentials"}, "ground_state": {"method": "r²SCAN", "program": "dft", "energy_above_hull_meV_per_atom": 0, "band_gap_eV": 0.0, "band_gap_with_spin_orbit_eV": 0.0, "magnetic_order": "none"}, "notes_on_the_results": {"notes": ["HSE06 with spin–orbit coupling wasn't run, since so plain a metal would have no gap with it either."]}, "run_times": {"this_property": ["HSE06 single point with band energies (9 atoms, 5×5×5 k-mesh, bands at 6 k-points): 19 s on 16 vCPUs (AMD EPYC)."]}}